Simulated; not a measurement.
{"formula": "V2Pd9Sn", "space_group": "P4/mmm", "property": "Mössbauer parameters", "of": {"nucleus": "119Sn"}, "method": {"name": "r²SCAN", "program": "dft", "known_error": "In our tests its isomer shifts missed 27 measured ones by 0.12 mm/s on average, and its splittings were typically a quarter off, and too large for tin(II)."}, "notes": ["The parameters are for atoms at rest. Velocities are for the γ ray of 23.87 keV. The splitting has the sign of eQVzz, for the excited level's tabulated quadrupole moment Q of −132 mb (Stone, IAEA, INDC(NDS)-0833, 2021).", "The hyperfine field rests on the calculated magnetic order, leaves out its orbital and dipolar parts, and isn't given as a value. At Sb in Pd₂MnSb it was 15% too large (Phys. Rev. C 13, OSTI 7362589).", "The isomer shift is against CaSnO₃ or SnO₂, from the density at the nucleus by a straight line that is fitted to the measured shifts of 27 sites. How well it ranks similar crystals hasn't been tested.", "Spin–orbit coupling is left out, which can move the gradients at and beside Sn. In our tests it moved some heavy elements' by next to nothing, and Bi's in Bi₂Se₃ by over half.", "The gradients are those of the magnetic state, whose order, uneven filling of the orbitals or slight distortion can give a site a gradient or an asymmetry that the structure's symmetry forbids.", "The remaining notes are on the crystal's structure and ground state.", "r²SCAN can give a metal moments that are too large, or that the real one lacks, and can choose the wrong order."], "structure": {"cell": {"a": 3.914, "c": 11.805}, "sites": [["V", "2g", 0, 0, 0.335], ["Pd", "1c", 0.5, 0.5, 0], ["Pd", "2e", 0, 0.5, 0.5], ["Pd", "2h", 0.5, 0.5, 0.3368], ["Pd", "4i", 0, 0.5, 0.1748], ["Sn", "1a", 0, 0, 0]], "relaxed_in": "r²SCAN", "starting_structure": "a calculated one from the Alexandria database"}, "values": {"sites": {"Sn": {"isomer_shift_mm_per_s": 1.69, "quadrupole_splitting_mm_per_s": -0.07, "Vzz_1e21_V_per_m2": 0.86, "asymmetry": 0, "Vzz_axis": "along c", "contact_hyperfine_field_T": null}}}, "ground_state": {"method": "r²SCAN", "program": "dft", "energy_above_hull_meV_per_atom": 7, "magnetic_order": "antiferromagnetic"}, "notes_on_the_results": {"notes": ["At Sn, a coarser mesh of k-points changes the quadrupole splitting by 0.01 mm/s.", "At Sn the calculation gives a contact hyperfine field of zero.", "By Löwdin's projections, Sn's valence shell holds 1.42 s and 2.55 p electrons, of which the p orbital along the axis of Vzz holds 0.87 electrons, and the two across it 0.84 each on average. These counts move charge from anions to cations, so they compare only between sites with like neighbours, and to about 0.03 electron. In our tests an imbalance of under 0.2 electron followed the gradient poorly. In a few test crystals an s electron was worth about +3.6 mm/s of shift, and a p electron −0.4."]}, "run_times": {"this_property": ["r²SCAN single point with electric field gradients, 2 runs (12 atoms, spin-polarised): 2.0 min (486 k-points) and 3.7 min (1,024 k-points) on 16 vCPUs (Intel Xeon).", "r²SCAN single point (12 atoms, 486 k-points, spin-polarised): 1.7 min on 16 vCPUs (Intel Xeon).", "Together these used 2.0 vCPU-hours."]}}